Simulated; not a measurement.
{"formula": "ZnMn2SnO6", "space_group": "R3", "property": "infrared spectrum", "method": {"name": "r²SCAN+U (U = 1.7 eV on Mn), from the harmonic vibrations at Γ and the Born charges, with those charges from Berry phases, and with the electronic permittivity in HSE06", "program": "dft", "known_error": "In our tests of r²SCAN on 200 measured infrared and Raman lines of 41 crystals, half of the frequencies were within 1.6% and nine in ten within 7%, soft ones worst, but no intensity was compared with a measurement; none of those tests was on a magnet."}, "notes": ["In our tests HSE06's electronic permittivity was 5% below the measured one in MnO, and 7 to 25% below PBEsol+U's in four oxides.", "By symmetry, the optical modes are 9A + 9E, seen in both Raman and infrared spectra.", "Only a few kinds of bond are examined in naming a mode's motion, so it may also stretch others.", "The lines are at their harmonic, transverse frequencies. Stability away from Γ wasn't calculated. Intensities are areas, averaged over directions and for a mole of the formula as it's written. A relative one has the largest as 100. Brackets give the direction of the field that is absorbed. Only the main shares of the kinetic energy are given.", "The values leave out spin–orbit coupling.", "The remaining notes are on the crystal's structure and ground state.", "In our tests on oxides, the gap in r²SCAN with a U missed measured ones by 0.5 eV on average, and was about as often too wide as too narrow.", "r²SCAN+U can choose the wrong magnetic order, or give one to a crystal that really has none."], "structure": {"cell": {"a": 5.172, "c": 14.081}, "sites": [["Zn", "3a", 0, 0, 0], ["Mn", "3a", 0, 0, 0.2112], ["Mn", "3a", 0, 0, 0.7251], ["Sn", "3a", 0, 0, 0.5186], ["O", "9b", 0.0356, 0.6971, 0.2818], ["O", "9b", 0.0405, 0.376, 0.7905]], "relaxed_in": "r²SCAN+U (U = 1.7 eV on Mn)", "starting_structure": "a calculated one from the Alexandria database"}, "values": {"infrared_active_lines": 18, "strongest_line_cm-1": 476, "its_intensity_km_per_mol": 3320, "total_intensity_km_per_mol": 7721, "highest_polar_longitudinal_frequency_cm-1": 637, "lines": [{"frequency_cm-1": 127, "symmetry": "A (∥ c)", "relative_intensity": 2, "raman_active": true, "kinetic_energy": "Zn 71%"}, {"frequency_cm-1": 173, "symmetry": "A (∥ c)", "relative_intensity": 15, "raman_active": true, "kinetic_energy": "O 44%, Mn 33%"}, {"frequency_cm-1": 174, "symmetry": "E (⊥ c)", "relative_intensity": 1, "raman_active": true, "kinetic_energy": "Zn 71%"}, {"frequency_cm-1": 206, "symmetry": "E (⊥ c)", "relative_intensity": 2, "raman_active": true, "kinetic_energy": "Mn 72%, Sn 20%"}, {"frequency_cm-1": 228, "symmetry": "A (∥ c)", "relative_intensity": 3, "raman_active": true, "kinetic_energy": "Mn 61%, Sn 33%"}, {"frequency_cm-1": 255, "symmetry": "E (⊥ c)", "relative_intensity": 8, "raman_active": true, "kinetic_energy": "O 80%"}, {"frequency_cm-1": 310, "symmetry": "E (⊥ c)", "relative_intensity": 30, "raman_active": true, "kinetic_energy": "O 66%, Sn 19%"}, {"frequency_cm-1": 357, "symmetry": "E (⊥ c)", "relative_intensity": 2, "raman_active": true, "kinetic_energy": "O 48%, Mn 43%"}, {"frequency_cm-1": 377, "symmetry": "A (∥ c)", "relative_intensity": 0, "raman_active": true, "kinetic_energy": "O 61%, Mn 35%"}, {"frequency_cm-1": 384, "symmetry": "A (∥ c)", "relative_intensity": 0, "raman_active": true, "kinetic_energy": "O 97%"}, {"frequency_cm-1": 423, "symmetry": "E (⊥ c)", "relative_intensity": 13, "raman_active": true, "kinetic_energy": "O 93%", "motion": "stretches Mn–O"}, {"frequency_cm-1": 476, "symmetry": "E (⊥ c)", "relative_intensity": 100, "raman_active": true, "kinetic_energy": "O 77%, Mn 21%", "motion": "stretches Mn–O"}, {"frequency_cm-1": 477, "symmetry": "A (∥ c)", "relative_intensity": 3, "raman_active": true, "kinetic_energy": "O 97%", "motion": "stretches Mn–O"}, {"frequency_cm-1": 499, "symmetry": "E (⊥ c)", "relative_intensity": 11, "raman_active": true, "kinetic_energy": "O 98%", "motion": "stretches Mn–O"}, {"frequency_cm-1": 511, "symmetry": "A (∥ c)", "relative_intensity": 39, "raman_active": true, "kinetic_energy": "O 71%, Mn 25%", "motion": "stretches Mn–O"}, {"frequency_cm-1": 537, "symmetry": "A (∥ c)", "relative_intensity": 0, "raman_active": true, "kinetic_energy": "O 97%", "motion": "stretches Sn–O and Mn–O"}, {"frequency_cm-1": 611, "symmetry": "E (⊥ c)", "relative_intensity": 1, "raman_active": true, "kinetic_energy": "O 96%", "motion": "stretches Sn–O and Mn–O"}, {"frequency_cm-1": 619, "symmetry": "A (∥ c)", "relative_intensity": 0, "raman_active": true, "kinetic_energy": "O 100%", "motion": "stretches Sn–O"}]}, "ground_state": {"method": "r²SCAN+U", "program": "dft", "energy_above_hull_meV_per_atom": 88, "magnetic_order": "ferromagnetic"}, "notes_on_the_results": {"notes": ["The Born charges, as means over directions and each element's atoms, are 2.55 for Zn, 3.17 for Mn, 3.93 for Sn and −2.14 for O. A line's dipole needn't follow from the mean Born charges, since their principal values run from 2.51 to 4.64 for Sn and from −3.29 to −1.20 for O."]}, "run_times": {"this_property": ["r²SCAN+U finite-difference Γ-point phonons with their ground state (10 atoms, 6×6×6 k-mesh, spin-polarised): 2.8 min on 16 vCPUs (Intel Xeon).", "r²SCAN+U single point with Berry-phase polarisation (10 atoms, 7×7×7 k-mesh, spin-polarised): 21 s on 4 vCPUs (AMD EPYC).", "r²SCAN+U single point with Berry-phase polarisation, 20 runs (10 atoms, 7×7×7 k-mesh, spin-polarised): 18 to 78 s each on 16 vCPUs, summing to 8.3 min.", "HSE06 single point (10 atoms, 98 k-points, spin-polarised): 25 s on 16 vCPUs (AMD EPYC).", "HSE06 DFPT permittivity and Born charges with their ground state (10 atoms, 98 k-points, further k-points of its own for the field's response, spin-polarised): 3.5 min on 32 vCPUs (AMD EPYC).", "Together these used 5.0 vCPU-hours."]}}